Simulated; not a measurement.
{"conductor": "Mo (bcc)", "boundary": "Σ9 (221)[1-10] symmetric tilt boundary", "disorientation_deg": 38.9, "guest": "Sc", "series": ["The resistance that guests add to the Σ9 (221)[1-10] symmetric tilt boundary of Mo (bcc)", "The resistance that Sc adds to conductors' grain boundaries"], "method": "Landauer transmission at zero bias between two semi-infinite perfect crystals, from plane-wave PAW DFT in our DFT code, in r²SCAN, PBEsol and LAK (the meta-GGA of Lebeda, Aschebrock and Kümmel), all on one structure. The junction's potential comes from a slab of 95 atoms, with about 15 Å or more of each crystal, k-points that span 38 Å or more, a Gaussian smearing of 0.1 eV and no search for lower electronic states. Each crystal's potential comes from a bulk run of its own. The plane waves fade out smoothly around 450 eV in r²SCAN, 300 eV in PBEsol and 570 eV in LAK. The conductance per area, G, is averaged over the electrons' energies at 300 K, with the atoms at rest, and is summed over 1,158 inequivalent k-points in r²SCAN, which the program refined. With G₁ and G₂ the perfect crystals' ballistic conductances, the specific resistance is 1/G − (1/G₁ + 1/G₂)/2, a formula that takes the arriving electrons' directions to be randomised. 1 fΩ m² is 10⁻¹⁵ Ω m². Those sizes and methods are of the cell with 3.36 guests per nm². The clean boundary has the same cutoffs, in its own repeat.", "structure_found_by": "The clean boundary is flat, ordered and at 0 K. 2,427 trials on interatomic potentials, ranked by the learned potential PET-MAD, proposed its forms. r²SCAN relaxed the best in a periodic bicrystal, whose boundaries are about 13 Å apart, and this is the lowest that ended soundly, or the simplest that ties with it. It was then set between two perfect crystals at r²SCAN's lattice, which were held at the offset of that bicrystal's grains, and r²SCAN relaxed the 20 Å between them again, in a slab with about 7 Å or more of each. At 1.12 guests per nm², a learned potential proposed the guest's sites, r²SCAN relaxed 7 of them, and the lowest sound one was taken. Each denser cell starts from that site in a smaller repeat, with no new search, so it needn't be the lowest form at its coverage, and whether it would form wasn't calculated. Every cell was relaxed as a bicrystal with guests at one of its two boundaries, whose grains could part and slide, and then between perfect crystals as the clean one was. The guests are an ordered array, and not a random one. The dilute guest had no moment over 0.1 μB, so no cell has spin.", "tests": "On 15 ordered grain boundaries in 11 conductors, 25 Å of each crystal in the slab changed the resistance by at most 0.5%. Relaxing a region about 10 Å thicker around each of those boundaries changed its resistance by at most 2%. As a second code, SIESTA with TBtrans repeated 200 of our smaller ordered boundaries in PBEsol, on the same structures and by the same formula. Of those, 95 had a guest, and 183 were drawn at random. It gave no result on 2 more. Our DFT code's whole resistance differed from SIESTA's by a median 1.3%, and by at most 20%. In seven null tests, in which the guest was the host's own atom in a shaken supercell, the resistance came within 1.5% of the clean boundary's, and our margin for a real change is twice that. Without the refined run, what the guests add in the main method moved by a median 0.2% of the clean boundary's resistance, and by at most 3%, in 51 cells of 19 cases. A null test at copper's coherent twin was then 3.6% off, so without that run the margin is 7% at a boundary that reflects under a tenth.", "lab_check": "We found no usable measurement of what a known amount of an impurity adds to a boundary's resistance. On elemental metals' clean boundaries this method missed its lab check, as in earlier studies, since real polycrystals resisted up to several times as much.", "the_dilute_site": {"about": "In r²SCAN, PBEsol and RPBE, on r²SCAN's structures, scaled to each method's lattice, at a fixed length and at 0 K. A negative energy favours the boundary over the guest's lowest site in the bulk. In 20 tests, twice the area moved such an energy by about 0.04 eV on average (3 to 6% of the mean size), and by 0.2 eV at most. The lab check above isn't of these energies.", "sort": "in place of Mo", "distance_from_the_boundary's_plane_A": 0.57, "segregation_energy_eV": {"r²SCAN": -1.34, "PBEsol": -1.18, "RPBE": -1.25}}, "by_coverage": [{"guests_per_nm2": 1.12, "guests'_spacing_along_their_rows_and_between_those_A": [9.5, 9.4], "doubts": ["Some of these results are doubtful; see the notes after them."], "results": {"r²SCAN": {"specific_resistance_fOhm_m2": 0.861, "conductance_per_fOhm_m2": 0.5893, "perfect_crystal's_ballistic_conductance_per_fOhm_m2": 1.2, "percent_of_channels_reflected": 50.8, "program's_estimate_of_the_k_sum's_error_in_the_conductance_percent": 0.7}, "PBEsol": {"specific_resistance_fOhm_m2": 0.826, "conductance_per_fOhm_m2": 0.6124, "perfect_crystal's_ballistic_conductance_per_fOhm_m2": 1.24, "percent_of_channels_reflected": 50.6, "program's_estimate_of_the_k_sum's_error_in_the_conductance_percent": 0.8}, "LAK": {"specific_resistance_fOhm_m2": 0.903, "conductance_per_fOhm_m2": 0.5644, "perfect_crystal's_ballistic_conductance_per_fOhm_m2": 1.15, "percent_of_channels_reflected": 51.0, "program's_estimate_of_the_k_sum's_error_in_the_conductance_percent": 0.9}}, "clean_boundary's_specific_resistance_fOhm_m2": {"r²SCAN": 0.894, "PBEsol": 0.846, "LAK": 0.944}, "added_resistance_fOhm_m2": {"r²SCAN": -0.032, "PBEsol": -0.02, "LAK": -0.041}, "added_as_percent_of_the_clean": {"r²SCAN": -4, "PBEsol": -2, "LAK": -4}, "agreement": "The change is within our margin of 3% in some of the methods.", "in_r²SCAN": {"guest's_neighbours_within_1.25_times_its_shortest_bonds_A": {"Mo": [2.8, 2.8, 2.96, 2.96, 2.96, 2.96, 3.08, 3.18, 3.27, 3.32, 3.33, 3.35, 3.36]}, "widening_over_the_clean_boundary_A": 0.03, "grains'_slide_from_the_start_A": 0.06, "largest_change_in_a_distance_under_3.5_A_from_the_start_A": 0.05, "guest's_Bader_charge_e": 1.49}, "notes_on_the_results": {"doubts": ["In r²SCAN and PBEsol and LAK this cell or the clean one lacks the second, refined self-consistent run, so their difference is less sure."]}}, {"guests_per_nm2": 3.36, "guests'_spacing_along_their_rows_and_between_those_A": [4.5, 6.7], "doubts": ["Some of these results are doubtful; see the notes after them."], "results": {"r²SCAN": {"specific_resistance_fOhm_m2": 1.04, "conductance_per_fOhm_m2": 0.5329, "perfect_crystal's_ballistic_conductance_per_fOhm_m2": 1.2, "percent_of_channels_reflected": 55.5, "program's_estimate_of_the_k_sum's_error_in_the_conductance_percent": 0.7}, "PBEsol": {"specific_resistance_fOhm_m2": 0.982, "conductance_per_fOhm_m2": 0.5588, "perfect_crystal's_ballistic_conductance_per_fOhm_m2": 1.24, "percent_of_channels_reflected": 54.9, "program's_estimate_of_the_k_sum's_error_in_the_conductance_percent": 0.7}, "LAK": {"specific_resistance_fOhm_m2": 1.12, "conductance_per_fOhm_m2": 0.5026, "perfect_crystal's_ballistic_conductance_per_fOhm_m2": 1.15, "percent_of_channels_reflected": 56.3, "program's_estimate_of_the_k_sum's_error_in_the_conductance_percent": 0.8}}, "clean_boundary's_specific_resistance_fOhm_m2": {"r²SCAN": 0.894, "PBEsol": 0.846, "LAK": 0.944}, "added_resistance_fOhm_m2": {"r²SCAN": 0.147, "PBEsol": 0.136, "LAK": 0.176}, "added_as_percent_of_the_clean": {"r²SCAN": 16, "PBEsol": 16, "LAK": 19}, "agreement": "All 3 methods with a value have it raise the resistance, by 16% to 19%.", "in_r²SCAN": {"guest's_neighbours_within_1.25_times_its_shortest_bonds_A": {"Mo": [2.79, 2.79, 2.94, 2.94, 2.94, 2.94, 3.05, 3.28, 3.28, 3.33, 3.33, 3.39, 3.39]}, "widening_over_the_clean_boundary_A": 0.09, "grains'_slide_from_the_start_A": 0.23, "largest_change_in_a_distance_under_3.5_A_from_the_start_A": 0.12, "guest's_Bader_charge_e": 1.47}, "notes_on_the_results": {"doubts": ["In r²SCAN and PBEsol and LAK this cell or the clean one lacks the second, refined self-consistent run, so their difference is less sure.", "In the transmission's longer slab r²SCAN leaves a force of 0.11 eV/Å on a relaxed atom."]}}], "the_boundary": {"about": "In r²SCAN, for the clean boundary in the periodic bicrystal. A bond joins atoms within 3.8 Å. An atom is disturbed if its neighbours lie, as a root mean square, over a tenth of the shortest bond from their places in either grain.", "lattice_constants_A": [3.151, 3.151, 3.151], "energy_J_m2": 2.258, "excess_volume_A3_per_A2": 0.25, "repeat's_area_A2": 29.8, "the_boundary's_plane_is": "no mirror or glide plane", "disturbed_atoms_per_nm2": 33.6, "net_bonds_missing_per_nm2": 13.4, "shortest_distances_A": {"bicrystal": {"Mo–Mo": 2.41}, "bulk": {"Mo–Mo": 2.73}}}, "structure_at_3.36_guests_per_nm2": {"guest's_place_among_the_atoms_between_counted_from_0": 18, "repeat_in_the_plane_A": [[4.4559, 0.0, 0.0], [2.2279, 6.6838, 0.0]], "lower_crystal": {"fills_the_heights_below_A": 3.034, "vectors_A": [[-4.4559, 0.0, 0.0], [-2.2279, -6.6838, 0.0], [-2.2279, -1.4853, 0.5251]], "atoms_A": [["Mo", 2.225, 1.36, 6.447]]}, "atoms_between_A": [["Mo", 4.453, 3.585, 3.3], ["Mo", 2.225, 2.104, 3.823], ["Mo", 4.453, 0.62, 4.343], ["Mo", 4.453, 5.824, 4.862], ["Mo", 2.225, 4.336, 5.402], ["Mo", 4.453, 2.849, 5.92], ["Mo", 2.225, 1.361, 6.441], ["Mo", 2.225, 6.56, 6.965], ["Mo", 4.453, 5.071, 7.502], ["Mo", 2.226, 3.582, 8.016], ["Mo", 4.453, 2.103, 8.555], ["Mo", 2.226, 0.618, 9.058], ["Mo", 2.226, 5.801, 9.582], ["Mo", 4.454, 4.335, 10.118], ["Mo", 2.226, 2.855, 10.709], ["Mo", 4.454, 1.402, 11.079], ["Mo", 4.454, 6.492, 11.671], ["Mo", 2.226, 5.06, 12.115], ["Sc", 4.454, 3.673, 13.442], ["Mo", 4.454, 0.623, 13.443], ["Mo", 2.226, 1.996, 13.444], ["Mo", 2.226, 5.057, 14.771], ["Mo", 4.454, 6.494, 15.211], ["Mo", 4.454, 1.403, 15.805], ["Mo", 2.226, 2.856, 16.175], ["Mo", 4.454, 4.336, 16.768], ["Mo", 2.227, 5.805, 17.302], ["Mo", 2.227, 0.622, 17.827], ["Mo", 4.455, 2.107, 18.332], ["Mo", 2.227, 3.586, 18.873], ["Mo", 4.455, 5.075, 19.386], ["Mo", 2.227, 6.567, 19.917], ["Mo", 2.227, 1.368, 20.443], ["Mo", 4.455, 2.852, 20.968], ["Mo", 2.227, 4.338, 21.485], ["Mo", 4.455, 5.824, 22.015], ["Mo", 4.455, 0.616, 22.537]], "upper_crystal": {"fills_the_heights_above_A": 22.802, "vectors_A": [[4.4559, 0.0, 0.0], [2.2279, 6.6838, 0.0], [2.2279, 1.4853, 0.5251]], "atoms_A": [["Mo", 4.455, 5.078, 19.389]]}}, "run_times": ["r²SCAN relaxation between two leads, in our DFT code (63 atoms): 13 s on one H200.", "r²SCAN relaxation of a bicrystal and its third vector, in our DFT code, 2 runs (144 atoms): 137 to 446 s each on 32 vCPUs (AMD EPYC 9755).", "r²SCAN relaxation between two leads, in our DFT code, 2 runs (63 to 186 atoms): 60 to 510 s each on 32 vCPUs (AMD EPYC, AMD EPYC 9755).", "transmission in our DFT code, with no result as it passed its time limit: 36,004 s on 32 vCPUs (Intel Xeon).", "r²SCAN transmission in our DFT code, 2 runs (95 to 282 atoms): 70 to 688 s each on one H100.", "PBEsol transmission in our DFT code, 2 runs (95 to 282 atoms): 1,827 to 10,164 s each on 32 vCPUs (Intel Xeon).", "LAK transmission in our DFT code, in which at least one calculation stopped for want of memory (282 atoms): 568 s on 32 vCPUs (AMD EPYC).", "LAK transmission in our DFT code, 2 runs (95 to 282 atoms): 82 to 825 s each on one H100.", "PBEsol transmission in our DFT code (95 atoms): 64 s on one H100.", "r²SCAN relaxation of a bicrystal and its third vector, in our DFT code, 2 runs (48 atoms): 73 to 133 s each on 16 vCPUs (AMD EPYC, Intel Xeon).", "r²SCAN transmission in our DFT code (95 atoms): 1,379 s on 32 vCPUs (AMD EPYC).", "LAK transmission in our DFT code (95 atoms): 1,578 s on 32 vCPUs (AMD EPYC)."]}